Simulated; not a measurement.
{"material": "amorphous Al₈₀La₂₀ oxide", "nominal_atomic_percent": {"Al": 32.0, "La": 8.0, "O": 60.0}, "how_its_cells_were_made": "The learned potential PET-MAD-S 1.6 cooled 6 melts of about 100 atoms (starting temperature 3300 to 3700 K) at 72 to 81 K/ps, with its pressure corrected to DFT's, to 45% of their starting temperature, and then to 300 K in a few ps. VASP, in r²SCAN+rVV10 without spin, then relaxed each glass's atoms and volume at 0 K. Springs kept the hot anions from pairing. So fast a quench leaves more disorder than a real glass has, and the composition may really crystallise or unmix.", "cell": "Number 4 of 6. One cell's values scatter about the glass's.", "atoms_in_the_cell": {"Al": 32, "La": 8, "O": 60}, "structure": {"method": "A learned potential's quench, last relaxed in r²SCAN+rVV10 by our DFT code.", "cubic_cell_side_angstrom": 10.678, "positions_angstrom": {"Al": [[10.17, 9.35, 4.29], [1.16, 0.09, 6.57], [7.9, 8.68, 8.65], [6.08, 1.02, 9.47], [0.88, 10.24, 1.74], [3.7, 5.16, 2.21], [0.98, 6.91, 2.79], [5.23, 2.76, 1.19], [2.8, 6.87, 9.16], [4.68, 5.55, 7.17], [2.2, 5.1, 4.84], [0.57, 2.44, 5.06], [6.12, 6.88, 9.34], [10.19, 9.85, 9.21], [5.87, 1.58, 4.21], [9.79, 2.97, 10.37], [6.0, 4.74, 4.53], [8.57, 3.41, 4.42], [0.14, 6.83, 8.12], [1.52, 4.08, 9.06], [6.15, 6.86, 2.5], [6.21, 9.34, 0.7], [3.53, 8.27, 1.47], [4.03, 3.7, 9.58], [10.29, 4.76, 6.51], [10.54, 5.55, 0.44], [7.44, 4.87, 0.83], [5.45, 10.1, 6.93], [8.81, 7.72, 1.99], [5.33, 9.18, 4.09], [0.91, 8.04, 0.23], [4.0, 0.19, 2.3]], "La": [[2.86, 0.14, 9.48], [7.84, 7.44, 5.78], [8.25, 0.78, 2.1], [3.72, 2.31, 6.36], [8.4, 0.83, 6.82], [7.51, 4.08, 8.23], [1.3, 2.89, 2.18], [2.7, 8.14, 5.79]], "O": [[4.95, 4.05, 8.06], [6.63, 8.46, 9.9], [1.8, 7.44, 7.79], [10.01, 7.31, 0.79], [0.48, 5.36, 2.07], [4.88, 2.18, 10.19], [7.67, 6.34, 1.81], [7.05, 9.37, 7.21], [2.28, 0.62, 1.66], [0.0, 1.35, 6.26], [4.98, 10.6, 8.57], [2.91, 5.12, 9.36], [2.89, 6.65, 1.93], [6.41, 7.83, 3.89], [9.02, 4.61, 0.09], [2.72, 8.21, 10.37], [9.94, 6.47, 6.53], [5.23, 5.46, 3.05], [3.75, 9.22, 3.19], [4.38, 9.96, 0.81], [5.89, 10.64, 3.34], [0.88, 9.5, 5.37], [0.87, 6.53, 9.9], [0.31, 4.91, 8.11], [1.6, 6.67, 4.4], [8.95, 3.68, 6.17], [7.77, 9.1, 1.69], [7.63, 1.92, 4.21], [2.9, 0.12, 6.91], [2.13, 1.88, 4.61], [7.45, 6.88, 8.15], [2.75, 4.31, 3.4], [0.4, 9.77, 0.06], [3.32, 5.48, 6.1], [6.78, 1.92, 8.17], [0.68, 3.85, 10.58], [9.95, 7.77, 3.4], [10.14, 2.86, 3.76], [5.29, 3.18, 4.82], [3.98, 4.03, 0.86], [4.65, 1.84, 2.55], [1.45, 8.53, 1.93], [4.55, 6.87, 8.42], [6.36, 5.36, 10.19], [10.02, 1.81, 0.95], [9.75, 8.19, 8.68], [6.69, 0.39, 0.31], [9.24, 2.67, 8.8], [8.76, 9.62, 5.23], [0.97, 4.1, 5.62], [5.28, 7.76, 1.31], [7.68, 4.83, 4.08], [6.88, 3.3, 1.37], [0.78, 10.47, 8.26], [4.87, 8.91, 5.77], [2.6, 2.68, 8.82], [5.55, 0.83, 5.84], [10.35, 10.48, 2.93], [8.58, 10.36, 8.99], [6.05, 5.63, 6.07]]}}, "density": {"method": "The volume that VASP's r²SCAN+rVV10 gave after the learned potential's quench.", "known_error": "It was 4% from the measured density (root mean square) in 45 oxide glasses and dense films.", "g_per_cm3": 4.0}, "thermal_conductivity": {"method": "Calculated by the harmonic theory of Allen and Feldman, in r²SCAN+rVV10 without spin, by our plane-wave PAW DFT code. That relaxed the cell's atoms again at its volume, to 0.003 eV/Å, and found its force constants by perturbation theory, at 500 eV and Γ. They were interpolated to 4×4×4 wavevectors, with the long-ranged forces of the Born charges. A mode's diffusivity sums its couplings to the others by the heat flux, and we gave that sum's delta function a Gaussian's standard deviation of 1.4 meV, which is four spacings of the lower half of the modes. The modes have Bose–Einstein statistics, and the structure is frozen at every temperature. Anharmonicity, the long free paths of sound waves, any electrons' heat and a film's interfaces are left out.", "known_error": "It usually reads low, and it failed its check on films. For about 55 bulk oxide glasses at room temperature, it gave a median 0.8 of the measured value, and 0.65 to 1.1 for eight in ten. About a quarter of those were measured as diffusivities, which we multiplied by our own heat capacities. For 19 oxide and nitride films the median was 0.8 too, but that range was 0.5 to 1.6, and it predicted the changes between one laboratory's films no better than assuming none. In–Zn and In–Ga–Zn oxides read 0.45 to 0.75, and no oxide of Hf or Zr could be checked. Other temperatures are nearly unchecked, and the cold values can be much lower still, as Si₃N₄'s was at 100 K.", "at_300_k_w_per_m_k": 1.08, "along_x_y_and_z_at_300_k_w_per_m_k": [1.15, 1.05, 1.03], "by_temperature_w_per_m_k": {"100 K": 0.456, "150 K": 0.688, "200 K": 0.861, "250 K": 0.986, "300 K": 1.08, "400 K": 1.2, "500 K": 1.26, "600 K": 1.31}}, "dielectric_response": {"method": "Perturbation theory in r²SCAN+rVV10 by our DFT code, on a shifted 2×2×2 mesh, with the ions' part from the harmonic modes at Γ. One soft mode can dominate that part in a cell.", "known_error": "These weren't themselves checked against measurements. In 356 oxide cells both constants were a median 2% above those of a method in VASP, whose static constant erred by about 25% against measured oxides. That one was 1.6 to 1.8 times too high for five of nine films with much La or Zr, and only 0.4 to 0.6 of the four highest measured constants, those of Nb₂O₅, SrTa₂O₆, LaLuO₃ and a bismuth borate.", "electronic_dielectric_constant": 3.14, "static_dielectric_constant": 12.5, "mean_born_charges_e": {"Al": 2.71, "La": 3.98, "O": -1.98}}, "run_times": ["r²SCAN+rVV10 relaxation, perturbation theory with a field and Allen–Feldman sums in our DFT code (100 atoms): 421 s on 16 vCPUs (AMD EPYC)."]}